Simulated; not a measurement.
{"step": "CH3N(CH3)CH2CH* → CH3N(CH3)CHCH* + H*", "face": "CoSi₂(110)", "about": "Part of a network of reactions for the thermal atomic layer deposition of CoSi2 on itself. The slab was cut from the crystal at rev-vdW-DF2's lattice (a = 5.349 Å), and is 7.6 Å thick, with its lowest 60% of atoms held and Co and Si outermost. In rev-vdW-DF2 its surface energy is 16% above that of the lowest face that was tried, (111), at chemical potentials midway between those of the film's equilibria with its two neighbouring solids. In rev-vdW-DF2's tests of this slab with Cl, CO and an adatom, a finer k-mesh than the energies' moved an energy of adsorption by up to 0.03 eV (1.8%), a wider cell (where the site was the same) by 0.02 eV (1.3%), and more held layers by 0.03 eV (1.8%), where the percentages are of those energies' mean size.", "method": "Plane-wave PAW DFT in our DFT code. rev-vdW-DF2 made the structures and vibrations, from starts that learned potentials proposed, and r²SCAN+rVV10, optB88-vdW and RPBE are single points on those structures. optB88-vdW is close kin to rev-vdW-DF2, so their agreement shows little, and RPBE has no dispersion, so it binds large fragments too weakly. A star marks what is adsorbed. Each fragment is alone in its cell on a clean face, where a film that grows is crowded and rough. Energies are electronic, with no zero-point energy unless they say so. The slab is Co30Si60, with its lowest 54 atoms held, in a cell of 1.21 nm² by 25 Å, with a dipole correction. Its k-mesh is 2×2 shifted for structures and 3×3 shifted for energies, which are extrapolated from a Gaussian smearing of 0.2 eV. Each energy had a search for lower electronic states. rev-vdW-DF2's also tested for a magnet, and the other methods have spin only where it found one. Wavenumbers are with the slab held still, so by the reduced mass the stretch of a bond to one of its atoms is too low, by up to about half where that atom is much the lighter. Reactants and products are each at their lowest found, and apart, from runs that aren't among those timed here. Atoms count as bonded within 1.22 times the sum of their covalent radii plus 0.1 Å, and hollows of different stacking aren't told apart.", "search": "The learned potential PET-MAD began 18 scans and 40 guesses with the bonds half made, and refined the lowest, which it also tried at 24 other places. Another learned potential climbed from 32 copies of the lowest tops. DFT tried 3 of the lowest paths, and a lower one may exist. Moves between sites and conformers are taken to be faster than the step. One calculator jumped between all these structures, which is the likely cause of any warning on its trajectory's energy.", "known_errors": ["Against 15 barriers of small molecules on Ru, Rh, Ir and NiAl, derived from measurements (three are those of functionals that match molecular beams, one of them RPBE), the mean absolute error was 0.41 eV (46% of the mean size) in rev-vdW-DF2, 0.50 (55%) in r²SCAN+rVV10, 0.35 (39%) in optB88-vdW and 0.16 (18%) in RPBE. On average rev-vdW-DF2 put the 7 from the gas 0.56 eV (77%) too low, the 5 splittings on the surface 0.29 eV (31%) too low and the 3 recombinations 0.28 eV (22%) too high. In rev-vdW-DF2, 29 differences between them of over 0.2 eV (0.87 on average) were 58% off, and 86% had the right sign. So rev-vdW-DF2 missed our pass mark (0.2 eV and 25%, with differences under 50% off and 85% right in sign). RPBE met it. Trends between faces are barely tested. No measured case had a halogen, a precursor or a large ligand, or was on Mo or a silicide.", "A random 162 steps were searched again on PET-MAD alone, about three times as hard and from another seed. In rev-vdW-DF2 its top was over 0.1 eV lower (about 14% of a typical barrier) in 24, and that much higher in 11. Only 10 of the lower ones were converged saddles that lead to the products, and those were at most 0.5 eV lower.", "As a test of the program alone, VASP made r²SCAN+rVV10 single points on the same structures for 1099 steps of smaller fragments without spin. Its barriers differed from our DFT code's by a mean 0.004 eV (0.6% of their mean size), and by at most 0.03."], "outcome": "The top is a saddle that was converged on DFT's forces, with a negative curvature along its mode. DFT relaxations from its two sides gave the structures before and after it. Those could stop at 0.05 eV/Å, so either may be a shelf and no true minimum.", "top_above_the_reactants_eV": {"rev-vdW-DF2": 0.75, "r²SCAN+rVV10": 0.62, "optB88-vdW": 0.88, "RPBE": 0.88, "range": "0.26 eV, 33% of their mean size (0.26 eV without RPBE)"}, "reaction_energy_eV": {"rev-vdW-DF2": 0.2, "r²SCAN+rVV10": 0.12, "optB88-vdW": 0.25, "RPBE": -0.01, "range": "0.26 eV, 179% of their mean size (0.13 eV without RPBE)", "signs": "too near zero to tell"}, "rates": {"about": "By transition-state theory, at kT/h over the highest in free energy of the top and the two sides, with no tunnelling, diffusion or count of equivalent paths. Where two fragments meet, a constant is per site, and is to be multiplied by both coverages. The adsorbate's atoms vibrate harmonically on a rigid slab, with imaginary modes and those under 50 cm⁻¹ raised to that, which understates the entropy of what is loosely bound.", "°C": [200, 300, 400], "forward": {"rev-vdW-DF2_zero_point_change_to_the_top_eV": -0.15, "rev-vdW-DF2_prefactor_over_the_top_at_300_°C_per_s": "1.0e+13", "log10_rate_constant_per_s": {"rev-vdW-DF2": [6.6, 7.8, 8.6], "r²SCAN+rVV10": [8.0, 9.0, 9.6], "optB88-vdW": [5.2, 6.6, 7.6], "RPBE": [5.2, 6.6, 7.6], "range": [2.8, 2.4, 2.0], "range_without_RPBE": [2.8, 2.4, 2.0]}}, "backward": {"rev-vdW-DF2_zero_point_change_to_the_top_eV": -0.01, "rev-vdW-DF2_prefactor_over_the_top_at_300_°C_per_s": "3.3e+11", "log10_rate_constant_per_s": {"rev-vdW-DF2": [5.7, 6.7, 7.4], "r²SCAN+rVV10": [6.3, 7.2, 7.8], "optB88-vdW": [4.9, 6.1, 6.9], "RPBE": [2.1, 3.8, 4.9], "range": [4.2, 3.4, 2.9], "range_without_RPBE": [1.4, 1.1, 0.9]}}}, "in_rev-vdW-DF2": {"apart": {"CH3N(CH3)CH2CH*": "C to 2 Si; N to 1 Co", "CH3N(CH3)CHCH*": "C to 1 Co and 1 Si; C to 1 Co", "H*": "H to 1 Co and 1 Si"}, "along_the_path": {"before": {"eV_against_the_top_on_the_structures_mesh": -0.35, "parting_C3–H5_Å": 1.1, "bonded": "C to 1 Co and 1 Si; N to 1 Si"}, "top": {"eV_against_the_top_on_the_structures_mesh": 0.0, "parting_C3–H5_Å": 1.49, "bonded": "C to 1 Co and 1 Si; C to 1 Co; H to 1 Co; N to 1 Si"}, "after": {"eV_against_the_top_on_the_structures_mesh": -0.26, "parting_C3–H5_Å": 2.19, "bonded": "C to 1 Co and 1 Si; C to 1 Co; H to 1 Co and 1 Si; N to 1 Si"}}, "at_the_top": {"bonds_to_the_slab_Å": {"C1–Si(s)": [1.86], "C1–Co(s)": [2.04], "C3–Co(s)": [2.06], "H5–Co(s)": [1.56], "N6–Si(s)": [2.15]}, "own_bonds_Å": {"C1–C3": 1.45, "C3–N6": 1.5, "N6–C7": 1.48, "N6–C11": 1.49}, "bader_charge_e": -0.96, "bader_charges_e": {"C1": -0.83, "C3": 0.15, "N6": -1.06, "C7": 0.28, "C11": 0.28}, "work_function_eV": {"clean": 5.09, "with_it": 3.9}, "d_band_centre_of_the_bonded_atoms_when_clean_eV": -1.17, "largest_move_of_a_slab_atom_Å": 0.23, "wavenumbers_cm-1": "751i 98 114 188 203 233 257 296 387 398 448 539 576 626 751 813 813 917 998 1050 1070 1105 1141 1161 1207 1230 1302 1381 1412 1416 1421 1439 1446 1819 2914 2923 2946 2999 3006 3032 3035 3036", "structure_Å": "C1 0.00 0.00 1.46; H2 -0.99 0.20 1.88; C3 1.12 0.69 2.07; H4 0.92 1.21 3.02; H5 1.50 1.95 1.38; N6 2.48 0.06 2.08; C7 3.46 1.00 2.66; H8 3.50 1.92 2.06; H9 4.45 0.53 2.65; H10 3.17 1.24 3.70; C11 2.49 -1.20 2.86; H12 2.25 -0.98 3.91; H13 1.76 -1.90 2.45; H14 3.50 -1.64 2.79; Co(s) 0.79 1.33 0.14; Si(s) 0.26 -1.12 0.00; Si(s) 2.63 -0.28 -0.04"}}, "run_times": ["a search for a fragment's poses with the learned potential PET-MAD (104 atoms): 587 s on 16 vCPUs (Intel Xeon).", "a search for a step's saddles with the learned potential PET-MAD (104 atoms): 1,274 s on 16 vCPUs (AMD EPYC).", "rev-vdW-DF2 search for a saddle and its ends in our DFT code, with the learned potential PET-MAD choosing the steps (104 atoms): 899 s on 16 vCPUs (Intel Xeon).", "rev-vdW-DF2 relaxation of a slab in our DFT code (90 atoms): 25 s on 16 vCPUs (AMD EPYC).", "rev-vdW-DF2 single point on a slab in our DFT code, with a search for lower electronic states, 3 runs (90 to 104 atoms): 59 to 1,092 s each on 16 vCPUs (AMD EPYC, Intel Xeon).", "r²SCAN+rVV10 single point on a slab in our DFT code, with a search for lower electronic states, 2 runs (90 to 104 atoms): 132 to 209 s each on 16 vCPUs (AMD EPYC).", "optB88-vdW single point on a slab in our DFT code, with a search for lower electronic states, 2 runs (90 to 104 atoms): 52 to 154 s each on 16 vCPUs (AMD EPYC, Intel Xeon).", "RPBE single point on a slab in our DFT code, with a search for lower electronic states, 2 runs (90 to 104 atoms): 38 to 45 s each on 16 vCPUs (AMD EPYC).", "searches for saddles and their ends with a learned potential, and not DFT (104 atoms): 24 s on one shared H100.", "rev-vdW-DF2 force constants of an adsorbate by finite differences in our DFT code, 3 runs (104 atoms): 393 to 582 s each on 16 vCPUs (AMD EPYC, Intel Xeon)."]}